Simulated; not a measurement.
{"series": "Core levels after adsorption of Ti(NMe2)4 on the metals, nitrides and oxides that meet in selective deposition", "what_changes": "the surface", "about": "These values are gathered from the members' own records, and the series may have further members that aren't given here. A pair of members is compared in the methods that have both. The methods disagree on it if two put it in opposite orders, each by more than any stated margin, and it's otherwise too close to tell if one is within that margin. Signs are counted likewise. A percentage is null where the mean size is within the margin. Agreement between methods doesn't show that they're right.", "quantities": [{"quantity": "Ti 2p3/2 binding energy from the Fermi level, in eV", "methods_and_checks": ["Plane-wave PAW DFT in VASP 6.6.1, as the difference of total energies with and without a core hole, corrected on a surface for the hole's periodic images. Each functional takes the same structure, which r²SCAN+rVV10 in our DFT code relaxed, mostly from a learned potential's proposal. Each element's binding energies are tied to one measured line, so the functionals' agreement on their size shows little, and it's their changes between members that test them. The runs have a frozen core, and on our test molecules r²SCAN's 2p shifts of Al, Si, P and S were on average 6 to 7% larger than all-electron PySCF's, by up to 0.6 eV, and some metals' were off by as large a share or more. A small shift whose initial- and final-state parts nearly cancel can be off by a larger one. A member with unlike atoms of an element gives the sort that its note names. Unless the quantity names an element, that atom can be of another element from one member to the next, as the one that binds comes first. Outside metals each face has its own zero, its vacuum level, so a change of binding energy between faces includes that of their potentials, and spectra wouldn't show it as it stands. Members can differ in their site and coverage, and their own records have the known errors."], "members": [{"member": "bare Cu(111)", "note": "2p3/2 of Ti in Ti(NMe2)4, bonded to 4 N, and to Cu of the surface; its own record has a doubt; its sort is unchecked against measurements. The runs have no spin, and for such a Ti cases with and without spin compare poorly.", "RPBE": 455.42, "PBEsol": 455.34}, {"member": "bare Ru(0001)", "note": "2p3/2 of Ti in Ti(NMe2)4, bonded to 4 N, and to Ru of the surface; its own record has a doubt; its sort is unchecked against measurements. The runs have no spin, and for such a Ti cases with and without spin compare poorly.", "RPBE": 454.93, "PBEsol": 454.87}, {"member": "Ru(0001), with a quarter layer of O in hcp hollows (2×2)", "note": "2p3/2 of Ti in Ti(NMe2)4, bonded to 4 N, and to O of the surface; its own record has a doubt; its sort is unchecked against measurements. The runs have no spin, and for such a Ti cases with and without spin compare poorly.", "RPBE": 455.35, "PBEsol": 455.26}, {"member": "bare Mo(110)", "note": "2p3/2 of Ti in Ti(NMe2)4, bonded to 4 N, and to Mo of the surface; its own record has a doubt; its sort is unchecked against measurements. The runs have no spin, and for such a Ti cases with and without spin compare poorly.", "RPBE": 454.76, "PBEsol": 454.73}, {"member": "Mo(110), with half a layer of O in threefold hollows (2×1)", "note": "2p3/2 of Ti in Ti(NMe2)4, bonded to 4 N, and to 2 O of the surface; its own record has a doubt; its sort is unchecked against measurements. The runs have no spin, and for such a Ti cases with and without spin compare poorly.", "RPBE": 455.43, "PBEsol": 455.35}, {"member": "bare W(110)", "note": "2p3/2 of Ti in Ti(NMe2)4, bonded to 4 N; its own record has a doubt; its sort is unchecked against measurements. The runs have no spin, and for such a Ti cases with and without spin compare poorly.", "RPBE": 454.73, "PBEsol": 454.69}]}, {"quantity": "shift from free Ti(NMe2)4's Ti bonded to 4 N, in eV", "methods_and_checks": ["Plane-wave PAW DFT in VASP 6.6.1, as the difference of total energies with and without a core hole, corrected on a surface for the hole's periodic images. Each functional takes the same structure, which r²SCAN+rVV10 in our DFT code relaxed, mostly from a learned potential's proposal. Each element's binding energies are tied to one measured line, so the functionals' agreement on their size shows little, and it's their changes between members that test them. The runs have a frozen core, and on our test molecules r²SCAN's 2p shifts of Al, Si, P and S were on average 6 to 7% larger than all-electron PySCF's, by up to 0.6 eV, and some metals' were off by as large a share or more. A small shift whose initial- and final-state parts nearly cancel can be off by a larger one. A member with unlike atoms of an element gives the sort that its note names. Unless the quantity names an element, that atom can be of another element from one member to the next, as the one that binds comes first. Outside metals each face has its own zero, its vacuum level, so a change of binding energy between faces includes that of their potentials, and spectra wouldn't show it as it stands. Members can differ in their site and coverage, and their own records have the known errors."], "members": [{"member": "bare Cu(111)", "note": "2p3/2 of Ti in Ti(NMe2)4, bonded to 4 N, and to Cu of the surface; counted from free Ti(NMe2)4's Ti bonded to 4 N; its own record has a doubt; its sort is unchecked against measurements. The runs have no spin, and for such a Ti cases with and without spin compare poorly.", "RPBE": -0.36, "PBEsol": -0.05}, {"member": "bare Ru(0001)", "note": "2p3/2 of Ti in Ti(NMe2)4, bonded to 4 N, and to Ru of the surface; counted from free Ti(NMe2)4's Ti bonded to 4 N; its own record has a doubt; its sort is unchecked against measurements. The runs have no spin, and for such a Ti cases with and without spin compare poorly.", "RPBE": -0.6, "PBEsol": -0.26}, {"member": "Ru(0001), with a quarter layer of O in hcp hollows (2×2)", "note": "2p3/2 of Ti in Ti(NMe2)4, bonded to 4 N, and to O of the surface; counted from free Ti(NMe2)4's Ti bonded to 4 N; its own record has a doubt; its sort is unchecked against measurements. The runs have no spin, and for such a Ti cases with and without spin compare poorly.", "RPBE": -0.02, "PBEsol": 0.26}, {"member": "bare Mo(110)", "note": "2p3/2 of Ti in Ti(NMe2)4, bonded to 4 N, and to Mo of the surface; counted from free Ti(NMe2)4's Ti bonded to 4 N; its own record has a doubt; its sort is unchecked against measurements. The runs have no spin, and for such a Ti cases with and without spin compare poorly.", "RPBE": -1.19, "PBEsol": -0.83}, {"member": "Mo(110), with half a layer of O in threefold hollows (2×1)", "note": "2p3/2 of Ti in Ti(NMe2)4, bonded to 4 N, and to 2 O of the surface; counted from free Ti(NMe2)4's Ti bonded to 4 N; its own record has a doubt; its sort is unchecked against measurements. The runs have no spin, and for such a Ti cases with and without spin compare poorly.", "RPBE": -0.07}, {"member": "bare W(110)", "note": "2p3/2 of Ti in Ti(NMe2)4, bonded to 4 N; counted from free Ti(NMe2)4's Ti bonded to 4 N; its own record has a doubt; its sort is unchecked against measurements. The runs have no spin, and for such a Ti cases with and without spin compare poorly.", "RPBE": -0.99, "PBEsol": -0.7}, {"member": "β-Si₃N₄(0001) with 6.0 NH₂ and 6.0 NH per nm²", "note": "2p3/2 of Ti in Ti(NMe2)4 (which has no bond to the surface), bonded to 4 N; counted from free Ti(NMe2)4's Ti bonded to 4 N; its sort is unchecked against measurements", "r²SCAN": -0.58, "HSE06": -0.57, "PBEsol": -0.61}]}, {"quantity": "N 1s binding energy from the Fermi level, in eV", "methods_and_checks": ["Plane-wave PAW DFT in VASP 6.6.1, as the difference of total energies with and without a core hole, corrected on a surface for the hole's periodic images. Each functional takes the same structure, which r²SCAN+rVV10 in our DFT code relaxed, mostly from a learned potential's proposal. Each element's binding energies are tied to one measured line, so the functionals' agreement on their size shows little, and it's their changes between members that test them. The runs have a frozen core, and on our test molecules r²SCAN's 2p shifts of Al, Si, P and S were on average 6 to 7% larger than all-electron PySCF's, by up to 0.6 eV, and some metals' were off by as large a share or more. A small shift whose initial- and final-state parts nearly cancel can be off by a larger one. A member with unlike atoms of an element gives the sort that its note names. Unless the quantity names an element, that atom can be of another element from one member to the next, as the one that binds comes first. Outside metals each face has its own zero, its vacuum level, so a change of binding energy between faces includes that of their potentials, and spectra wouldn't show it as it stands. Members can differ in their site and coverage, and their own records have the known errors."], "members": [{"member": "bare Cu(111)", "note": "1s of N in Ti(NMe2)4, bonded to 2 C and Ti, and to Cu of the surface; its sort is unchecked against measurements", "r²SCAN": 398.4, "RPBE": 398.43, "PBEsol": 398.53}, {"member": "bare Ru(0001)", "note": "1s of N in Ti(NMe2)4, bonded to 2 C and Ti, and to Ru of the surface; its sort is unchecked against measurements", "r²SCAN": 398.65, "RPBE": 398.65, "PBEsol": 398.79}, {"member": "Ru(0001), with a quarter layer of O in hcp hollows (2×2)", "note": "1s of N in Ti(NMe2)4, bonded to 2 C and Ti, and to Ru of the surface; its sort is unchecked against measurements", "r²SCAN": 398.03, "RPBE": 398.07, "PBEsol": 398.22}, {"member": "bare Mo(110)", "note": "1s of N in Ti(NMe2)4, bonded to 2 C and Ti, and to Mo of the surface; its sort is unchecked against measurements", "r²SCAN": 398.64, "RPBE": 398.64, "PBEsol": 398.79}, {"member": "Mo(110), with half a layer of O in threefold hollows (2×1)", "note": "1s of N in Ti(NMe2)4, bonded to 2 C and Ti, and to Mo of the surface; its sort is unchecked against measurements", "r²SCAN": 397.81, "RPBE": 397.86, "PBEsol": 398.01}, {"member": "bare W(110)", "note": "1s of N in Ti(NMe2)4, bonded to 2 C and Ti, and to W of the surface; its sort is unchecked against measurements", "r²SCAN": 398.64, "RPBE": 398.66, "PBEsol": 398.81}], "agreement": {"all methods": {"on_each_member's_sign": {"agree": 6, "disagree": 0}, "on_each_pair's_order": {"agree": 12, "disagree": 0, "too_close_to_tell": 3}}, "RPBE against r²SCAN": {"on_each_member's_sign": {"agree": 6, "disagree": 0}, "on_each_pair's_order": {"agree": 12, "disagree": 0, "too_close_to_tell": 3}, "mean_difference": 0.0233, "mean_absolute_difference_as_percent_of_the_mean_size": 0.0, "mean_absolute_difference_in_changes_between_members_as_percent_of_their_mean_size": 6.1}, "PBEsol against r²SCAN": {"on_each_member's_sign": {"agree": 6, "disagree": 0}, "on_each_pair's_order": {"agree": 12, "disagree": 0, "too_close_to_tell": 3}, "mean_difference": 0.163, "mean_absolute_difference_as_percent_of_the_mean_size": 0.0, "mean_absolute_difference_in_changes_between_members_as_percent_of_their_mean_size": 8.3}}}, {"quantity": "shift from free Ti(NMe2)4's N bonded to 2 C and Ti, in eV", "methods_and_checks": ["Plane-wave PAW DFT in VASP 6.6.1, as the difference of total energies with and without a core hole, corrected on a surface for the hole's periodic images. Each functional takes the same structure, which r²SCAN+rVV10 in our DFT code relaxed, mostly from a learned potential's proposal. Each element's binding energies are tied to one measured line, so the functionals' agreement on their size shows little, and it's their changes between members that test them. The runs have a frozen core, and on our test molecules r²SCAN's 2p shifts of Al, Si, P and S were on average 6 to 7% larger than all-electron PySCF's, by up to 0.6 eV, and some metals' were off by as large a share or more. A small shift whose initial- and final-state parts nearly cancel can be off by a larger one. A member with unlike atoms of an element gives the sort that its note names. Unless the quantity names an element, that atom can be of another element from one member to the next, as the one that binds comes first. Outside metals each face has its own zero, its vacuum level, so a change of binding energy between faces includes that of their potentials, and spectra wouldn't show it as it stands. Members can differ in their site and coverage, and their own records have the known errors."], "members": [{"member": "bare Cu(111)", "note": "1s of N in Ti(NMe2)4, bonded to 2 C and Ti, and to Cu of the surface; counted from free Ti(NMe2)4's N bonded to 2 C and Ti; its sort is unchecked against measurements", "r²SCAN": 0.42, "RPBE": 0.27, "PBEsol": 0.45}, {"member": "bare Ru(0001)", "note": "1s of N in Ti(NMe2)4, bonded to 2 C and Ti, and to Ru of the surface; counted from free Ti(NMe2)4's N bonded to 2 C and Ti; its sort is unchecked against measurements", "r²SCAN": 0.86, "RPBE": 0.75, "PBEsol": 0.97}, {"member": "Ru(0001), with a quarter layer of O in hcp hollows (2×2)", "note": "1s of N in Ti(NMe2)4, bonded to 2 C and Ti, and to Ru of the surface; counted from free Ti(NMe2)4's N bonded to 2 C and Ti; its sort is unchecked against measurements", "r²SCAN": 0.4, "RPBE": 0.32}, {"member": "bare Mo(110)", "note": "1s of N in Ti(NMe2)4, bonded to 2 C and Ti, and to Mo of the surface; counted from free Ti(NMe2)4's N bonded to 2 C and Ti; its sort is unchecked against measurements", "r²SCAN": 0.44, "RPBE": 0.32, "PBEsol": 0.53}, {"member": "Mo(110), with half a layer of O in threefold hollows (2×1)", "note": "1s of N in Ti(NMe2)4, bonded to 2 C and Ti, and to Mo of the surface; counted from free Ti(NMe2)4's N bonded to 2 C and Ti; its sort is unchecked against measurements", "r²SCAN": 0.07, "RPBE": 0.0, "PBEsol": 0.17}, {"member": "bare W(110)", "note": "1s of N in Ti(NMe2)4, bonded to 2 C and Ti, and to W of the surface; counted from free Ti(NMe2)4's N bonded to 2 C and Ti; its sort is unchecked against measurements", "r²SCAN": 0.72, "RPBE": 0.58, "PBEsol": 0.73}, {"member": "β-Si₃N₄(0001) with 6.0 NH₂ and 6.0 NH per nm²", "note": "1s of N in Ti(NMe2)4 (which has no bond to the surface), bonded to 2 C and Ti; counted from free Ti(NMe2)4's N bonded to 2 C and Ti; its sort is unchecked against measurements", "r²SCAN": -0.65, "HSE06": -0.65, "PBEsol": -0.68}]}, {"quantity": "C 1s binding energy from the Fermi level, in eV", "methods_and_checks": ["Plane-wave PAW DFT in VASP 6.6.1, as the difference of total energies with and without a core hole, corrected on a surface for the hole's periodic images. Each functional takes the same structure, which r²SCAN+rVV10 in our DFT code relaxed, mostly from a learned potential's proposal. Each element's binding energies are tied to one measured line, so the functionals' agreement on their size shows little, and it's their changes between members that test them. The runs have a frozen core, and on our test molecules r²SCAN's 2p shifts of Al, Si, P and S were on average 6 to 7% larger than all-electron PySCF's, by up to 0.6 eV, and some metals' were off by as large a share or more. A small shift whose initial- and final-state parts nearly cancel can be off by a larger one. A member with unlike atoms of an element gives the sort that its note names. Unless the quantity names an element, that atom can be of another element from one member to the next, as the one that binds comes first. Outside metals each face has its own zero, its vacuum level, so a change of binding energy between faces includes that of their potentials, and spectra wouldn't show it as it stands. Members can differ in their site and coverage, and their own records have the known errors."], "members": [{"member": "bare Cu(111)", "note": "1s of C in Ti(NMe2)4, bonded to 3 H and N; its sort is unchecked against measurements", "r²SCAN": 285.69, "RPBE": 285.67, "PBEsol": 285.59}, {"member": "bare Ru(0001)", "note": "1s of C in Ti(NMe2)4, bonded to 3 H and N; its sort is unchecked against measurements", "r²SCAN": 285.44, "RPBE": 285.36, "PBEsol": 285.31}, {"member": "Ru(0001), with a quarter layer of O in hcp hollows (2×2)", "note": "1s of C in Ti(NMe2)4, bonded to 3 H and N; its sort is unchecked against measurements", "r²SCAN": 285.23, "RPBE": 285.18, "PBEsol": 285.13}, {"member": "bare Mo(110)", "note": "1s of C in Ti(NMe2)4, bonded to 3 H and N; its own record has a doubt; its sort is unchecked against measurements. With a hole in every cell the work function is under 2 eV, so the species probably draws too many electrons.", "r²SCAN": 286.29, "RPBE": 286.18, "PBEsol": 286.18}, {"member": "Mo(110), with half a layer of O in threefold hollows (2×1)", "note": "1s of C in Ti(NMe2)4, bonded to 3 H and N; its sort is unchecked against measurements", "r²SCAN": 285.08, "RPBE": 285.08, "PBEsol": 285.03}, {"member": "bare W(110)", "note": "1s of C in Ti(NMe2)4, bonded to 3 H and N; its own record has a doubt; its sort is unchecked against measurements. With a hole in every cell the work function is under 2 eV, so the species probably draws too many electrons.", "r²SCAN": 286.17, "RPBE": 286.1, "PBEsol": 286.1}], "agreement": {"all methods": {"on_each_member's_sign": {"agree": 6, "disagree": 0}, "on_each_pair's_order": {"agree": 13, "disagree": 0, "too_close_to_tell": 2}}, "RPBE against r²SCAN": {"on_each_member's_sign": {"agree": 6, "disagree": 0}, "on_each_pair's_order": {"agree": 13, "disagree": 0, "too_close_to_tell": 2}, "mean_difference": -0.055, "mean_absolute_difference_as_percent_of_the_mean_size": 0.0, "mean_absolute_difference_in_changes_between_members_as_percent_of_their_mean_size": 8.2}, "PBEsol against r²SCAN": {"on_each_member's_sign": {"agree": 6, "disagree": 0}, "on_each_pair's_order": {"agree": 13, "disagree": 0, "too_close_to_tell": 2}, "mean_difference": -0.0933, "mean_absolute_difference_as_percent_of_the_mean_size": 0.0, "mean_absolute_difference_in_changes_between_members_as_percent_of_their_mean_size": 5.7}}}, {"quantity": "shift from free Ti(NMe2)4's C bonded to 3 H and N, in eV", "methods_and_checks": ["Plane-wave PAW DFT in VASP 6.6.1, as the difference of total energies with and without a core hole, corrected on a surface for the hole's periodic images. Each functional takes the same structure, which r²SCAN+rVV10 in our DFT code relaxed, mostly from a learned potential's proposal. Each element's binding energies are tied to one measured line, so the functionals' agreement on their size shows little, and it's their changes between members that test them. The runs have a frozen core, and on our test molecules r²SCAN's 2p shifts of Al, Si, P and S were on average 6 to 7% larger than all-electron PySCF's, by up to 0.6 eV, and some metals' were off by as large a share or more. A small shift whose initial- and final-state parts nearly cancel can be off by a larger one. A member with unlike atoms of an element gives the sort that its note names. Unless the quantity names an element, that atom can be of another element from one member to the next, as the one that binds comes first. Outside metals each face has its own zero, its vacuum level, so a change of binding energy between faces includes that of their potentials, and spectra wouldn't show it as it stands. Members can differ in their site and coverage, and their own records have the known errors."], "members": [{"member": "bare Cu(111)", "note": "1s of C in Ti(NMe2)4, bonded to 3 H and N; counted from free Ti(NMe2)4's C bonded to 3 H and N (the mean of 8 such atoms, at 290.83 eV in r²SCAN, which lie from 290.77 to 290.88); its sort is unchecked against measurements", "r²SCAN": -0.28, "RPBE": -0.47, "PBEsol": -0.29}, {"member": "bare Ru(0001)", "note": "1s of C in Ti(NMe2)4, bonded to 3 H and N; counted from free Ti(NMe2)4's C bonded to 3 H and N (the mean of 8 such atoms, at 290.83 eV in r²SCAN, which lie from 290.77 to 290.88); its sort is unchecked against measurements", "r²SCAN": -0.34, "PBEsol": -0.32}, {"member": "Ru(0001), with a quarter layer of O in hcp hollows (2×2)", "note": "1s of C in Ti(NMe2)4, bonded to 3 H and N; counted from free Ti(NMe2)4's C bonded to 3 H and N (the mean of 8 such atoms, at 290.83 eV in r²SCAN, which lie from 290.77 to 290.88); its sort is unchecked against measurements", "r²SCAN": -0.39, "RPBE": -0.54, "PBEsol": -0.36}, {"member": "bare Mo(110)", "note": "1s of C in Ti(NMe2)4, bonded to 3 H and N; counted from free Ti(NMe2)4's C bonded to 3 H and N (the mean of 8 such atoms, at 290.83 eV in r²SCAN, which lie from 290.77 to 290.88); its own record has a doubt; its sort is unchecked against measurements. With a hole in every cell the work function is under 2 eV, so the species probably draws too many electrons.", "r²SCAN": 0.09, "RPBE": -0.12, "PBEsol": 0.12}, {"member": "Mo(110), with half a layer of O in threefold hollows (2×1)", "note": "1s of C in Ti(NMe2)4, bonded to 3 H and N; counted from free Ti(NMe2)4's C bonded to 3 H and N (the mean of 8 such atoms, at 290.83 eV in r²SCAN, which lie from 290.77 to 290.88); its sort is unchecked against measurements", "r²SCAN": -0.66, "RPBE": -0.77, "PBEsol": -0.62}, {"member": "bare W(110)", "note": "1s of C in Ti(NMe2)4, bonded to 3 H and N; counted from free Ti(NMe2)4's C bonded to 3 H and N (the mean of 8 such atoms, at 290.83 eV in r²SCAN, which lie from 290.77 to 290.88); its own record has a doubt; its sort is unchecked against measurements. With a hole in every cell the work function is under 2 eV, so the species probably draws too many electrons.", "r²SCAN": 0.26, "RPBE": 0.04, "PBEsol": 0.22}, {"member": "β-Si₃N₄(0001) with 6.0 NH₂ and 6.0 NH per nm²", "note": "1s of C in Ti(NMe2)4 (which has no bond to the surface), bonded to 3 H and N; counted from free Ti(NMe2)4's C bonded to 3 H and N (the mean of 8 such atoms, at 290.83 eV in r²SCAN, which lie from 290.77 to 290.88); its sort is unchecked against measurements", "r²SCAN": -0.92, "HSE06": -0.91, "PBEsol": -0.96}]}, {"quantity": "shift from the substrate's own line, of a surface atom that the species has changed, in eV", "methods_and_checks": ["Plane-wave PAW DFT in VASP 6.6.1, as the difference of total energies with and without a core hole, corrected on a surface for the hole's periodic images. Each functional takes the same structure, which r²SCAN+rVV10 in our DFT code relaxed, mostly from a learned potential's proposal. Each element's binding energies are tied to one measured line, so the functionals' agreement on their size shows little, and it's their changes between members that test them. The runs have a frozen core, and on our test molecules r²SCAN's 2p shifts of Al, Si, P and S were on average 6 to 7% larger than all-electron PySCF's, by up to 0.6 eV, and some metals' were off by as large a share or more. A small shift whose initial- and final-state parts nearly cancel can be off by a larger one. A member with unlike atoms of an element gives the sort that its note names. Unless the quantity names an element, that atom can be of another element from one member to the next, as the one that binds comes first. Outside metals each face has its own zero, its vacuum level, so a change of binding energy between faces includes that of their potentials, and spectra wouldn't show it as it stands. Members can differ in their site and coverage, and their own records have the known errors."], "members": [{"member": "bare Cu(111)", "note": "2p3/2 of surface Cu bonded to 9 Cu, and to N of the species; its sort is unchecked against measurements", "r²SCAN": -0.22, "RPBE": -0.22, "PBEsol": -0.23}, {"member": "bare Ru(0001)", "note": "3d5/2 of surface Ru bonded to 9 Ru, and to N and Ti of the species; its sort is unchecked against measurements", "r²SCAN": -0.19, "RPBE": -0.18, "PBEsol": -0.17}, {"member": "Ru(0001), with a quarter layer of O in hcp hollows (2×2)", "note": "3d5/2 of surface Ru bonded to O and 9 Ru, and to N of the species; its sort is unchecked against measurements", "r²SCAN": 0.18, "RPBE": 0.16, "PBEsol": 0.18}, {"member": "bare Mo(110)", "note": "3d5/2 of surface Mo bonded to 10 Mo, and to N and Ti of the species; its sort is unchecked against measurements", "r²SCAN": -0.16, "RPBE": -0.18, "PBEsol": -0.18}, {"member": "Mo(110), with half a layer of O in threefold hollows (2×1)", "note": "3d5/2 of surface Mo bonded to O and 10 Mo, and to N of the species; its sort is unchecked against measurements", "r²SCAN": 0.31, "RPBE": 0.26, "PBEsol": 0.26}, {"member": "bare W(110)", "note": "4f7/2 of surface W bonded to 10 W, and to N of the species; its sort is unchecked against measurements", "PBEsol": -0.09}]}]}